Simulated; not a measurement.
{"formula": "La2NiAu2", "space_group": "C2/m", "property": "orbital make-up of the electronic states", "method": {"name": "r²SCAN, with Löwdin's projections of the states", "program": "our DFT code", "known_error": "In our tests on 61 crystals, our DFT code and VASP agreed within 0.05 eV on a centre and 1 point on a share nine times in ten, but another choice of orbitals often changes a share by 10 to 60% of itself, and typically moves a centre by 0.1 eV, or by 0.3 for an early metal's d and 0.7 for a metal's p."}, "notes": ["Our DFT code projects the states on free atoms' orbitals, made orthogonal by Löwdin's method, and our own script averages over energy, so counts and shares are approximate.", "A shell's centre is the mean energy of the middle 80% of its filled states, over all its element's atoms, and its marks are the means around their 10% and 90% points. Its count includes its share of the bonds, so a formally empty shell has one too.", "Energies are from the Fermi level, and states are counted down to −12 eV, or −17 for La 5d. A shell may have gaps between its marks, so its centre is a mean and needn't be a level. Weight in a distant band can pull a mark far out, and the centre too.", "Densities of states are of both spins, and are converged to about 5%, except beside narrow peaks and in dips. Those at the Fermi level are averaged over about 0.1 eV, so beside a steep edge they take in its tail.", "The rest of the states lies in shells that aren't named, such as most elements' outer s, or in no orbital, as between the atoms. Most metals' empty p shells aren't projected on, so their neighbours' counts and shares take in part of that weight.", "The d shell of La is wide enough to take in part of the neighbours' states, so its weight in the filled states and at the Fermi level can be too high.", "The f shell of La is empty in the free atom, so its count is mixed in from other states, and its weight in the filled states and at the Fermi level depends much on the projection.", "These states are calculated without spin–orbit coupling, which would split Au 5d."], "values": {"filled_shells": {"La 5d": {"electrons_per_atom": 2.2, "centre_eV": -2.42, "lower_mark_eV": -5.5, "upper_mark_eV": -0.3}, "La 4f": {"electrons_per_atom": 0.2, "centre_eV": -2.16, "lower_mark_eV": -5.2, "upper_mark_eV": -0.3}, "Ni 3d": {"electrons_per_atom": 8.9, "centre_eV": -1.58, "lower_mark_eV": -2.6, "upper_mark_eV": -1.0}, "Au 5d": {"electrons_per_atom": 9.6, "centre_eV": -5.0, "lower_mark_eV": -5.7, "upper_mark_eV": -4.1}}, "states_at_the_fermi_level_per_eV_per_atom": 0.54, "mean_states_per_eV_per_atom_in_ranges_from_the_fermi_level": {"−1.5 to 0 eV": 0.9, "−0.3 to 0 eV": 0.53, "0 to 0.3 eV": 0.65, "0 to 1.5 eV": 0.95}, "shares_at_the_fermi_level_percent": {"La 5d": 54, "Ni 3d": 11, "La 4f": 6, "Au 5d": 4, "the rest": 25}, "states_at_the_fermi_level_per_eV_per_atom_of_its_element": {"La 5d": 0.74, "La 4f": 0.076, "Ni 3d": 0.29, "Au 5d": 0.051}}, "structure": {"cell": {"a": 11.276, "b": 4.038, "c": 11.847, "beta": 116.16}, "sites": [["La", "4i", 0.0543, 0, 0.3571], ["La", "4i", 0.192, 0, 0.1155], ["Ni", "4i", 0.2861, 0, 0.6958], ["Au", "4i", 0.3633, 0, 0.4143], ["Au", "4i", 0.4718, 0, 0.1175]], "relaxed_in": "r²SCAN", "starting_structure": "a calculated one from the Alexandria database"}, "ground_state": {"method": "r²SCAN", "program": "our DFT code", "energy_above_hull_meV_per_atom": 30, "magnetic_order": "none"}, "notes_on_the_results": {"notes": ["Within 1.5 eV of the Fermi level the density of states, per eV and atom and averaged over about 0.1 eV, is highest (2.56) at the lower end of that range. Within 1.5 eV of the Fermi level it is lowest (0.51) at −0.10 eV."]}, "run_times": {"this_property": ["Our DFT code, r²SCAN single point with density of states (10 atoms, 10×10×10 k-mesh, 18×18×18 k-mesh for the density of states): 3.7 min on 16 vCPUs (AMD EPYC)."]}}